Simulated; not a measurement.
{"formula": "Ta", "space_group": "P4_2/mnm", "property": "shifts of the vibrations at Γ with pressure", "method": {"name": "harmonic modes at Γ, from force constants by perturbation theory in r²SCAN, in cells with 2% less and more volume, with the shape and atoms relaxed", "program": "The DFT code, with our own scripts for the modes and their slopes", "known_error": "In our only test on a metal, Sb, the slope was nearly twice the measured one, while in 14 insulators without moments, half of 62 measured slopes, all under 10 cm⁻¹ per GPa, were met within 0.4."}, "notes": ["A Grüneisen parameter is −d ln ν/d ln V, and a slope is that times the frequency over the bulk modulus, both at zero pressure and 0 K.", "A line whose frequency is imaginary or zero is given no shift.", "In our tests, two codes' Grüneisen parameters differed by up to 0.15 for lines above 170 cm⁻¹, and mostly by up to 0.4 for those from 90 to 150, and none under 90 was compared. For a line near 90 cm⁻¹ that pressure softens fast, they were −5.9 and −4.4.", "A negative frequency is an imaginary one.", "The k-points can move a metal's low modes far: in our tests a denser mesh raised one by half in one metal, and made a large imaginary one real in another.", "The values leave out spin–orbit coupling."], "caution": "Some of these results are doubtful; see the notes after them.", "values": {"highest_mode_slope_cm-1_per_GPa": 1.7, "highest_mode_gruneisen_parameter": 1.46, "least_gruneisen_parameter_of_modes_from_50_cm-1": 0.8, "modes": [{"frequency_cm-1": -9, "symmetry": "B1u", "allowed_in": "neither Raman nor infrared", "gruneisen_parameter": null, "slope_cm-1_per_GPa": null}, {"frequency_cm-1": 55, "symmetry": "B1g", "allowed_in": "Raman", "gruneisen_parameter": 1.8, "slope_cm-1_per_GPa": 0.5}, {"frequency_cm-1": 60, "symmetry": "A1u", "allowed_in": "neither Raman nor infrared", "gruneisen_parameter": 0.8, "slope_cm-1_per_GPa": 0.2}, {"frequency_cm-1": 122, "symmetry": "A1g", "allowed_in": "Raman", "gruneisen_parameter": 2.1, "slope_cm-1_per_GPa": 1.2}, {"frequency_cm-1": 134, "symmetry": "A1g", "allowed_in": "Raman", "gruneisen_parameter": 1.3, "slope_cm-1_per_GPa": 0.8}, {"frequency_cm-1": 160, "symmetry": "A1g", "allowed_in": "Raman", "gruneisen_parameter": 1.5, "slope_cm-1_per_GPa": 1.2}, {"frequency_cm-1": 167, "symmetry": "A1g", "allowed_in": "Raman", "gruneisen_parameter": 1.1, "slope_cm-1_per_GPa": 0.9}, {"frequency_cm-1": 196, "symmetry": "A1g", "allowed_in": "Raman", "gruneisen_parameter": 1.48, "slope_cm-1_per_GPa": 1.4}, {"frequency_cm-1": 233, "symmetry": "A1g", "allowed_in": "Raman", "gruneisen_parameter": 1.48, "slope_cm-1_per_GPa": 1.7}, {"frequency_cm-1": 234, "symmetry": "Eu", "allowed_in": "infrared", "gruneisen_parameter": 1.46, "slope_cm-1_per_GPa": 1.7}], "other_modes_as_cm-1_and_gruneisen_parameter": [[51, 3.8], [60, 1.1], [67, 1.1], [70, 0.8], [77, 1.2], [78, 0.9], [80, 2.0], [85, 1.4], [90, 1.8], [91, 1.2], [96, 1.8], [96, 1.1], [96, 1.3], [99, 1.7], [99, 1.2], [104, 1.4], [106, 1.4], [110, 1.2], [112, 1.6], [113, 0.8], [116, 1.3], [117, 1.3], [120, 1.2], [122, 1.5]], "bulk_modulus_GPa": 205, "percent_change_of_axes_for_1_percent_of_volume": {"a": 0.35, "c": 0.3}}, "measured": ["Measured on Ta (bcc, Im-3m): bulk modulus 192 GPa (single crystal, 300 K, adiabatic).", "Measured on Ta (Im-3m): bulk modulus 200 GPa (300 K).", "Measured on Ta (bcc, Im-3m): bulk modulus 194 GPa (ultrasonic measurement)."], "structure": {"cell": {"a": 10.214, "c": 5.301}, "sites": [["Ta", "2a", 0, 0, 0], ["Ta", "4f", 0.3949, 0.3949, 0], ["Ta", "8i", 0.0675, 0.7392, 0], ["Ta", "8i", 0.1282, 0.4654, 0], ["Ta", "8j", 0.181, 0.181, 0.2508]], "relaxed_in": "r²SCAN", "starting_structure": "a calculated one from the Materials Project"}, "ground_state": {"method": "r²SCAN", "program": "dft", "energy_above_hull_meV_per_atom": 0, "magnetic_order": "none"}, "notes_on_the_results": {"notes": ["In frozen waves, with the same functional and other k-points, the mode nearest to the one at 9i cm⁻¹ lies at 5, so that frequency is doubtful.", "If it's really a metal, free electrons largely hide the infrared lines.", "31 more frequencies, from 125 to 231 cm⁻¹, aren't listed.", "The lowest frequency is too near zero to tell whether the crystal would distort, since for such a vibration a real one under 20 cm⁻¹ can't be told from an imaginary one.", "In its harmonic spectrum, by frozen waves, a mode at Γ or on the zone's boundary is too soft, beside the calculation's noise, to be sure of its frequency or that it's real."]}, "run_times": {"this_property": ["r²SCAN relaxation in a fixed cell, 5 runs (30 atoms, 160 k-points): from 62 s (1 step) to 3.3 min (4 steps) on 16 vCPUs (AMD EPYC), summing to 7.9 min.", "r²SCAN DFPT Γ-point phonons with their ground state, 3 runs (30 atoms, 160 k-points): 67 min to 2.4 h each on 16 vCPUs (AMD EPYC), summing to 6.0 h.", "Together these used 98 vCPU-hours."]}}